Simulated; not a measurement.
{"series": "A free film of α (corundum, R-3c) Al2O3 with (11-20) faces, 6 layers of cations thick, at its crystal's own lattice, with n × (NH3 taken up) on each face of the cell", "what_changes": "the number n", "about": "These values are gathered from the members' own records, and the series may have further members that aren't given here. A pair of members is compared in the methods that have both. The methods disagree on it if two put it in opposite orders, each by more than any stated margin, and it's otherwise too close to tell if one is within that margin. Signs are counted likewise. A percentage is null where the mean size is within the margin. Agreement between methods doesn't show that they're right.", "quantities": [{"quantity": "the mean surface energy of its two faces, against free NH3 at 0 K, in J/m²", "methods_and_checks": ["Single points, in VASP unless another code is named, on r²SCAN+rVV10 structures that the learned potential PET-MAD searched, at 0 K with static nuclei. One-shot HSE06 is HSE06's energy and levels on r²SCAN+rVV10's orbitals, without self-consistency. r²SCAN+rVV10's adsorption energies of water, with no vibrations, against 10 heats measured on oxides' powders: 39% off on average (our mark is 25%), and 10 are too large in size; the changes between them are 59% off (mark 50%), and 26 of 33 go the right way. This missed our marks. r²SCAN+rVV10's adsorption energies of water and ammonia, with no vibrations, against 6 from thermal desorption off single faces of TiO2 and MgO: 24% off on average (our mark is 25%), and 5 are too large in size; the changes between them are 40% off (mark 50%), and 6 of 6 go the right way. This met our marks. r²SCAN+rVV10's surface energies with water, against 7 measured on powders: 62% off on average (our mark is 25%), and 0 are too large in size; the changes between them are 92% off (mark 50%), and 13 of 17 go the right way. This missed our marks. A search with twice the effort, from another seed, found a lower form, by over 0.02 J/m², in 3 of 34 films with an ending or moved ions that keep their phase. The largest gain was 0.09 J/m², or 8% of their mean surface energy. The records give the forms so found, but a film with no such start may have missed as much."], "members": [{"member": "n = 1", "r²SCAN+rVV10": 1.578, "r²SCAN": 1.408, "PBEsol": 1.265, "LDA": 1.342, "one-shot HSE06": 1.324}, {"member": "n = 2", "note": "The first empty level of the film lies so near the vacuum's that it may be a state of the vacuum.", "r²SCAN+rVV10": 0.948, "r²SCAN": 0.868, "PBEsol": 0.688, "LDA": 0.542, "one-shot HSE06": 0.878}], "agreement": {"margin": 0.02, "all methods": {"on_each_member's_sign": {"agree": 2, "disagree": 0}, "on_each_pair's_order": {"agree": 1, "disagree": 0}}, "r²SCAN against r²SCAN+rVV10": {"on_each_member's_sign": {"agree": 2, "disagree": 0}, "on_each_pair's_order": {"agree": 1, "disagree": 0}, "mean_difference": -0.125, "mean_absolute_difference_as_percent_of_the_mean_size": 9.9, "mean_absolute_difference_in_changes_between_members_as_percent_of_their_mean_size": 14.3}, "PBEsol against r²SCAN+rVV10": {"on_each_member's_sign": {"agree": 2, "disagree": 0}, "on_each_pair's_order": {"agree": 1, "disagree": 0}, "mean_difference": -0.287, "mean_absolute_difference_as_percent_of_the_mean_size": 22.7, "mean_absolute_difference_in_changes_between_members_as_percent_of_their_mean_size": 8.4}, "LDA against r²SCAN+rVV10": {"on_each_member's_sign": {"agree": 2, "disagree": 0}, "on_each_pair's_order": {"agree": 1, "disagree": 0}, "mean_difference": -0.321, "mean_absolute_difference_as_percent_of_the_mean_size": 25.4, "mean_absolute_difference_in_changes_between_members_as_percent_of_their_mean_size": 27.0}, "one-shot HSE06 against r²SCAN+rVV10": {"on_each_member's_sign": {"agree": 2, "disagree": 0}, "on_each_pair's_order": {"agree": 1, "disagree": 0}, "mean_difference": -0.162, "mean_absolute_difference_as_percent_of_the_mean_size": 12.8, "mean_absolute_difference_in_changes_between_members_as_percent_of_their_mean_size": 29.2}}}, {"quantity": "the film's energy over the compound's usual crystal, against free NH3 at 0 K, in meV per cation", "methods_and_checks": ["Single points, in VASP unless another code is named, on r²SCAN+rVV10 structures that the learned potential PET-MAD searched, at 0 K with static nuclei. One-shot HSE06 is HSE06's energy and levels on r²SCAN+rVV10's orbitals, without self-consistency. r²SCAN+rVV10's adsorption energies of water, with no vibrations, against 10 heats measured on oxides' powders: 39% off on average (our mark is 25%), and 10 are too large in size; the changes between them are 59% off (mark 50%), and 26 of 33 go the right way. This missed our marks. r²SCAN+rVV10's adsorption energies of water and ammonia, with no vibrations, against 6 from thermal desorption off single faces of TiO2 and MgO: 24% off on average (our mark is 25%), and 5 are too large in size; the changes between them are 40% off (mark 50%), and 6 of 6 go the right way. This met our marks. r²SCAN+rVV10's surface energies with water, against 7 measured on powders: 62% off on average (our mark is 25%), and 0 are too large in size; the changes between them are 92% off (mark 50%), and 13 of 17 go the right way. This missed our marks. A search with twice the effort, from another seed, found a lower form, by over 0.02 J/m², in 3 of 34 films with an ending or moved ions that keep their phase. The largest gain was 0.09 J/m², or 8% of their mean surface energy. The records give the forms so found, but a film with no such start may have missed as much."], "members": [{"member": "n = 1", "r²SCAN+rVV10": 291.8, "r²SCAN": 260.4, "PBEsol": 233.8, "LDA": 248.1, "one-shot HSE06": 244.7}, {"member": "n = 2", "note": "The first empty level of the film lies so near the vacuum's that it may be a state of the vacuum.", "r²SCAN+rVV10": 175.3, "r²SCAN": 160.5, "PBEsol": 127.3, "LDA": 100.3, "one-shot HSE06": 162.4}], "agreement": {"margin": 3.0, "all methods": {"on_each_member's_sign": {"agree": 2, "disagree": 0}, "on_each_pair's_order": {"agree": 1, "disagree": 0}}, "r²SCAN against r²SCAN+rVV10": {"on_each_member's_sign": {"agree": 2, "disagree": 0}, "on_each_pair's_order": {"agree": 1, "disagree": 0}, "mean_difference": -23.1, "mean_absolute_difference_as_percent_of_the_mean_size": 9.9, "mean_absolute_difference_in_changes_between_members_as_percent_of_their_mean_size": 14.2}, "PBEsol against r²SCAN+rVV10": {"on_each_member's_sign": {"agree": 2, "disagree": 0}, "on_each_pair's_order": {"agree": 1, "disagree": 0}, "mean_difference": -53.0, "mean_absolute_difference_as_percent_of_the_mean_size": 22.7, "mean_absolute_difference_in_changes_between_members_as_percent_of_their_mean_size": 8.6}, "LDA against r²SCAN+rVV10": {"on_each_member's_sign": {"agree": 2, "disagree": 0}, "on_each_pair's_order": {"agree": 1, "disagree": 0}, "mean_difference": -59.4, "mean_absolute_difference_as_percent_of_the_mean_size": 25.4, "mean_absolute_difference_in_changes_between_members_as_percent_of_their_mean_size": 26.9}, "one-shot HSE06 against r²SCAN+rVV10": {"on_each_member's_sign": {"agree": 2, "disagree": 0}, "on_each_pair's_order": {"agree": 1, "disagree": 0}, "mean_difference": -30.0, "mean_absolute_difference_as_percent_of_the_mean_size": 12.8, "mean_absolute_difference_in_changes_between_members_as_percent_of_their_mean_size": 29.4}}}, {"quantity": "the film's gap, in eV", "methods_and_checks": ["Single points, in VASP unless another code is named, on r²SCAN+rVV10 structures that the learned potential PET-MAD searched, at 0 K with static nuclei. One-shot HSE06 is HSE06's energy and levels on r²SCAN+rVV10's orbitals, without self-consistency. The crystals' ionisation energies in HSE06, one-shot or self-consistent, against 9 from photoemission on oxides and GaN: 7% off on average (our mark is 10%), and 3 are too large in size; the changes between them are 71% off (mark 50%), and 24 of 27 go the right way. This missed our marks. A search with twice the effort, from another seed, found a lower form, by over 0.02 J/m², in 3 of 34 films with an ending or moved ions that keep their phase. The largest gain was 0.09 J/m², or 8% of their mean surface energy. The records give the forms so found, but a film with no such start may have missed as much. With hydrogen on the faces, the levels depend on which of several nearly tied arrangements is lowest. In 33 of our first 94 watered films with several forms, those within 0.1 eV of each other differed by over 0.5 eV in the vacuum's step, and by up to 1.9 eV, or 30% of an ionisation energy. One-shot gaps are wider than self-consistent ones by 10% in TiO2, 32% in CeO2, and within 5% of them in our other compounds that had both."], "members": [{"member": "n = 1", "r²SCAN+rVV10": 4.48, "one-shot HSE06": 5.47}, {"member": "n = 2", "note": "The first empty level of the film lies so near the vacuum's that it may be a state of the vacuum.", "r²SCAN+rVV10": 4.38, "one-shot HSE06": 5.19}], "agreement": {"margin": 0.05, "one-shot HSE06 against r²SCAN+rVV10": {"on_each_member's_sign": {"agree": 2, "disagree": 0}, "on_each_pair's_order": {"agree": 1, "disagree": 0}, "mean_difference": 0.9, "mean_absolute_difference_as_percent_of_the_mean_size": 20.3, "mean_absolute_difference_in_changes_between_members_as_percent_of_their_mean_size": 180.0}}}, {"quantity": "the crystal's ionisation energy through the film's faces, as their mean, in eV", "methods_and_checks": ["Single points, in VASP unless another code is named, on r²SCAN+rVV10 structures that the learned potential PET-MAD searched, at 0 K with static nuclei. One-shot HSE06 is HSE06's energy and levels on r²SCAN+rVV10's orbitals, without self-consistency. The crystals' ionisation energies in HSE06, one-shot or self-consistent, against 9 from photoemission on oxides and GaN: 7% off on average (our mark is 10%), and 3 are too large in size; the changes between them are 71% off (mark 50%), and 24 of 27 go the right way. This missed our marks. A search with twice the effort, from another seed, found a lower form, by over 0.02 J/m², in 3 of 34 films with an ending or moved ions that keep their phase. The largest gain was 0.09 J/m², or 8% of their mean surface energy. The records give the forms so found, but a film with no such start may have missed as much. With hydrogen on the faces, the levels depend on which of several nearly tied arrangements is lowest. In 33 of our first 94 watered films with several forms, those within 0.1 eV of each other differed by over 0.5 eV in the vacuum's step, and by up to 1.9 eV, or 30% of an ionisation energy. One-shot gaps are wider than self-consistent ones by 10% in TiO2, 32% in CeO2, and within 5% of them in our other compounds that had both."], "members": [{"member": "n = 1", "r²SCAN+rVV10": 6.7, "one-shot HSE06": 7.51}, {"member": "n = 2", "note": "The first empty level of the film lies so near the vacuum's that it may be a state of the vacuum.", "r²SCAN+rVV10": 5.52, "one-shot HSE06": 6.33}], "agreement": {"margin": 0.05, "one-shot HSE06 against r²SCAN+rVV10": {"on_each_member's_sign": {"agree": 2, "disagree": 0}, "on_each_pair's_order": {"agree": 1, "disagree": 0}, "mean_difference": 0.81, "mean_absolute_difference_as_percent_of_the_mean_size": 13.3, "mean_absolute_difference_in_changes_between_members_as_percent_of_their_mean_size": 0.0}}}, {"quantity": "the energy of the change from the bare film, against free NH3 at 0 K, in eV for each (NH3 taken up)", "methods_and_checks": ["Single points, in VASP unless another code is named, on r²SCAN+rVV10 structures that the learned potential PET-MAD searched, at 0 K with static nuclei. One-shot HSE06 is HSE06's energy and levels on r²SCAN+rVV10's orbitals, without self-consistency. r²SCAN+rVV10's adsorption energies of water, with no vibrations, against 10 heats measured on oxides' powders: 39% off on average (our mark is 25%), and 10 are too large in size; the changes between them are 59% off (mark 50%), and 26 of 33 go the right way. This missed our marks. r²SCAN+rVV10's adsorption energies of water and ammonia, with no vibrations, against 6 from thermal desorption off single faces of TiO2 and MgO: 24% off on average (our mark is 25%), and 5 are too large in size; the changes between them are 40% off (mark 50%), and 6 of 6 go the right way. This met our marks. r²SCAN+rVV10's surface energies with water, against 7 measured on powders: 62% off on average (our mark is 25%), and 0 are too large in size; the changes between them are 92% off (mark 50%), and 13 of 17 go the right way. This missed our marks. A search with twice the effort, from another seed, found a lower form, by over 0.02 J/m², in 3 of 34 films with an ending or moved ions that keep their phase. The largest gain was 0.09 J/m², or 8% of their mean surface energy. The records give the forms so found, but a film with no such start may have missed as much."], "members": [{"member": "n = 1", "r²SCAN+rVV10": -2.119, "r²SCAN": -1.956, "PBEsol": -1.977, "LDA": -2.356, "one-shot HSE06": -1.781}, {"member": "n = 2", "note": "The first empty level of the film lies so near the vacuum's that it may be a state of the vacuum.", "r²SCAN+rVV10": -1.759, "r²SCAN": -1.578, "PBEsol": -1.628, "LDA": -2.065, "one-shot HSE06": -1.385}], "agreement": {"margin": 0.03, "all methods": {"on_each_member's_sign": {"agree": 2, "disagree": 0}, "on_each_pair's_order": {"agree": 1, "disagree": 0}}, "r²SCAN against r²SCAN+rVV10": {"on_each_member's_sign": {"agree": 2, "disagree": 0}, "on_each_pair's_order": {"agree": 1, "disagree": 0}, "mean_difference": 0.172, "mean_absolute_difference_as_percent_of_the_mean_size": 8.9, "mean_absolute_difference_in_changes_between_members_as_percent_of_their_mean_size": 5.0}, "PBEsol against r²SCAN+rVV10": {"on_each_member's_sign": {"agree": 2, "disagree": 0}, "on_each_pair's_order": {"agree": 1, "disagree": 0}, "mean_difference": 0.137, "mean_absolute_difference_as_percent_of_the_mean_size": 7.0, "mean_absolute_difference_in_changes_between_members_as_percent_of_their_mean_size": 3.1}, "LDA against r²SCAN+rVV10": {"on_each_member's_sign": {"agree": 2, "disagree": 0}, "on_each_pair's_order": {"agree": 1, "disagree": 0}, "mean_difference": -0.271, "mean_absolute_difference_as_percent_of_the_mean_size": 14.0, "mean_absolute_difference_in_changes_between_members_as_percent_of_their_mean_size": 19.2}, "one-shot HSE06 against r²SCAN+rVV10": {"on_each_member's_sign": {"agree": 2, "disagree": 0}, "on_each_pair's_order": {"agree": 1, "disagree": 0}, "mean_difference": 0.356, "mean_absolute_difference_as_percent_of_the_mean_size": 18.4, "mean_absolute_difference_in_changes_between_members_as_percent_of_their_mean_size": 10.0}}}, {"quantity": "the mean surface stress, in N/m", "methods_and_checks": ["Single points, in VASP unless another code is named, on r²SCAN+rVV10 structures that the learned potential PET-MAD searched, at 0 K with static nuclei. One-shot HSE06 is HSE06's energy and levels on r²SCAN+rVV10's orbitals, without self-consistency. It hasn't been checked against measurements. A search with twice the effort, from another seed, found a lower form, by over 0.02 J/m², in 3 of 34 films with an ending or moved ions that keep their phase. The largest gain was 0.09 J/m², or 8% of their mean surface energy. The records give the forms so found, but a film with no such start may have missed as much."], "members": [{"member": "n = 1", "r²SCAN+rVV10": 1.7}, {"member": "n = 2", "note": "The first empty level of the film lies so near the vacuum's that it may be a state of the vacuum.", "r²SCAN+rVV10": 0.12}]}]}